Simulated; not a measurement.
{"subject": "Diffusion of O along the Σ11 (332)[1-10] symmetric tilt boundary of Ta (bcc)", "series": ["Solutes and the host's own atoms diffusing along the Σ11 (332)[1-10] symmetric tilt boundary of Ta (bcc), in which the moving element changes", "Diffusion of O along grain boundaries of Ta (bcc), in which the boundary changes", "Diffusion of O along the Σ11 (332)[1-10] symmetric tilt boundary of metals, in which the host changes"], "method": "Plane-wave PAW r²SCAN, at a cutoff of 540 eV, with no spin–orbit coupling, zero-point energy, tunnelling or entropy. The periodic cell has 160 sites and one defect, 10.8 Å from its images. Its size is fixed, as are the atoms at its second boundary, 14.2 Å away. The perfect crystal's cell has 128 sites, and meshes that are about as dense. A learned potential proposed the defect's forms and the hops between them, some of several atoms at once, within about 4.5 Å of the boundary. An optimiser of ours then relaxed on r²SCAN's forces the forms that might be lowest, and the forms and saddles of the lowest routes, aiming at 0.03 eV/Å, on 4 k-points and with a Gaussian smearing of 0.25 eV. Those runs had no spin. Hops in which atoms pass from site to site in a ring round the cell were left out. Each relaxed hop was traced from end to end, in steps that move no atom by more than about 1 Å, so a short one may have no points but its ends and its top. No frequencies were calculated. Each energy is a single point on 21 k-points, with a search for lower electronic states, extrapolated from a smearing of 0.15 eV. There the program solves a few k-points and interpolates to the rest, and the search's trials take a coarser mesh. The other methods are such single points on r²SCAN's deciding structures, on 21 k-points, scaled to their own volume of Ta: PBEsol (510 eV, lengths × 0.9924) and RPBE (510 eV, lengths × 1.0104). Lengths, charges and moments are r²SCAN's. A route is a chain of hops that carries O on without end, at least partly along the named direction, and its migration barrier is its highest point over that defect's lowest form. Each activation energy counts from the lowest state in its own cell, so where the boundary binds the mover it can have a higher one than the crystal and still carry more. An activation energy adds the cost of forming that defect from the lowest state of O in the same cell, with the host's atoms taken from or given to the perfect crystal. O was made to travel only as an interstitial.", "known_errors": "In random cases without a gap, a second search, twice as hard and on another potential, changed the easiest direction's value by 0.03 eV on average (2% of the mean value), and by over 0.1 eV in 4 of 32, and the other direction's by 0.02 eV on average (1% of the mean value), and by over 0.1 eV in 3 of 32. In tests, mostly of metals' grain boundaries, a new search in a cell of about twice the area changed the easiest direction's value by 0.15 eV on average (8% of the mean value), and by over 0.1 eV in 7 of 12, and the other direction's by 0.13 eV on average (6% of the mean value), and by over 0.1 eV in 3 of 11. One ordered boundary or interface at 0 K isn't a real one, which is more disordered and has many routes.", "lab_check": "This sort missed its lab check, of activation energies in metals. Differences between guests in one metal were off by 0.41 eV, or 148% of their measured size. Differences between metals' self-diffusion were off by 0.50 eV, or 54% of their measured size. Most guests' measurements are of the triple product, which includes segregation, and were compared with the route's top over the guest in the perfect crystal. The median of three of our higher-energy boundaries stood for a polycrystal. Each was taken in its easiest direction, though a real polycrystal needs the harder ones too.", "clean_boundary": {"method": "r²SCAN", "crystal": "bcc", "sigma": 11, "disorientation_deg": 50.48, "energy_J_m2": 1.245, "excess_volume_A": 0.1, "work_of_separation_J_m2": 4.55, "roomiest_hole_radius_A": 2.01, "roomiest_hole_radius_in_the_bulk_A": 1.85, "repeat_in_coincidence_cells": 1, "found_by": "A search of 11,610 trials on interatomic potentials, ranked by the learned PET-MAD, varied the grains' slide, the boundary's number of atoms and its repeat, at the crystal's composition. r²SCAN relaxed the lowest candidates, and this is the lowest of those that ended soundly, or the simplest that ties with it."}, "in_the_perfect_crystal": [{"defect": "O on a site", "searched": {"PET-MAD": {"starts": 5, "forms": 1}, "r²SCAN": {"forms": 1}}, "forms": [{"form": "A", "O": {"neighbours_A": {"Ta": [2.11, 2.17, 2.17, 2.17, 2.17]}, "next_atom_beyond_those_A": 3.71, "Voronoi_volume_A3": 13.7, "from_the_nearest_Ta_site_A": 1.55, "Bader_charge_e": -1.38}, "over_the_lowest_form_eV": {"r²SCAN": 0.0}}], "lowest_form_over_the_lowest_state_of_O_here_eV": {"r²SCAN": 2.17, "PBEsol": 2.11, "RPBE": 1.92}}, {"defect": "O as an interstitial", "searched": {"PET-MAD": {"starts": 18, "forms": 1, "paths": 9}, "r²SCAN": {"forms": 1, "paths": 1}}, "forms": [{"form": "A", "O": {"neighbours_A": {"Ta": [2.02, 2.03, 2.27, 2.27, 2.27, 2.28]}, "next_atom_beyond_those_A": 3.7, "Voronoi_volume_A3": 10.5, "Bader_charge_e": -1.43}, "over_the_lowest_form_eV": {"r²SCAN": 0.0}}], "lowest_form_over_the_lowest_state_of_O_here_eV": {"r²SCAN": 0.0, "PBEsol": 0.0, "RPBE": 0.0}, "main_hops": [{"hop": 1, "between_forms": ["A", "A"], "atoms_that_move_A": [["O", 1.65]], "O_at_the_top": {"neighbours_A": {"Ta": [2.03, 2.03, 2.03, 2.03]}, "next_atom_beyond_those_A": 3.07, "Voronoi_volume_A3": 11.5, "Bader_charge_e": -1.38}, "top_over_its_two_ends_eV": {"r²SCAN": [1.07, 1.07]}, "top_over_the_lowest_form_eV": {"r²SCAN": 1.07}}], "lowest_route_in_any_direction": {"hops_in_a_repeat": 2, "repeat_A": 3.3, "highest_hop": 1, "migration_barrier_eV": {"r²SCAN": 1.07, "PBEsol": 1.04, "RPBE": 0.89}}}], "at_the_boundary": [{"defect": "O on a site", "searched": {"PET-OMAD": {"starts": 22, "forms": 6}, "r²SCAN": {"forms": 2}}, "forms": [{"form": "A", "O": {"height_A": 2.74, "neighbours_A": {"Ta": [2.08, 2.13, 2.15, 2.21, 2.4]}, "next_atom_beyond_those_A": 3.18, "Voronoi_volume_A3": 13.3, "from_the_nearest_Ta_site_A": 1.43, "Bader_charge_e": -1.38}, "over_the_lowest_form_eV": {"r²SCAN": 0.0}}], "lowest_form_over_the_lowest_state_of_O_here_eV": {"r²SCAN": 1.61, "PBEsol": 1.55, "RPBE": 1.49}}, {"defect": "O as an interstitial", "searched": {"PET-OMAD": {"starts": 74, "forms": 16, "paths": 376}, "r²SCAN": {"forms": 14, "paths": 13, "further_tops_looked_at": 9}}, "forms": [{"form": "A", "O": {"height_A": 0.74, "neighbours_A": {"Ta": [2.12, 2.15, 2.17, 2.18, 2.19, 2.26]}, "next_atom_beyond_those_A": 3.59, "Voronoi_volume_A3": 10.5, "Bader_charge_e": -1.44}, "over_the_lowest_form_eV": {"r²SCAN": 0.0}}, {"form": "B", "O": {"height_A": 0.68, "neighbours_A": {"Ta": [2.08, 2.09, 2.12, 2.15, 2.15]}, "next_atom_beyond_those_A": 3.57, "Voronoi_volume_A3": 12.0, "Bader_charge_e": -1.4}, "over_the_lowest_form_eV": {"r²SCAN": 0.02}}, {"form": "C", "O": {"height_A": 2.07, "neighbours_A": {"Ta": [2.08, 2.09, 2.11, 2.17, 2.17]}, "next_atom_beyond_those_A": 3.46, "Voronoi_volume_A3": 11.9, "Bader_charge_e": -1.39}, "over_the_lowest_form_eV": {"r²SCAN": 0.1}}, {"form": "D", "O": {"height_A": 2.16, "neighbours_A": {"Ta": [2.09, 2.11, 2.19, 2.2, 2.25, 2.26]}, "next_atom_beyond_those_A": 3.55, "Voronoi_volume_A3": 10.5, "Bader_charge_e": -1.43}, "over_the_lowest_form_eV": {"r²SCAN": 0.12}}, {"form": "E", "O": {"height_A": 3.57, "neighbours_A": {"Ta": [2.07, 2.09, 2.19, 2.23, 2.27, 2.28]}, "next_atom_beyond_those_A": 3.51, "Voronoi_volume_A3": 10.6, "Bader_charge_e": -1.43}, "over_the_lowest_form_eV": {"r²SCAN": 0.32}}, {"form": "F", "O": {"height_A": 3.45, "neighbours_A": {"Ta": [2.08, 2.09, 2.11, 2.19, 2.2]}, "next_atom_beyond_those_A": 3.3, "Voronoi_volume_A3": 11.8, "Bader_charge_e": -1.39}, "over_the_lowest_form_eV": {"r²SCAN": 0.35}}, {"form": "G", "O": {"height_A": 2.59, "neighbours_A": {"Ta": [2.01, 2.03, 2.12, 2.23, 2.31, 2.32]}, "next_atom_beyond_those_A": 3.64, "Voronoi_volume_A3": 10.2, "Bader_charge_e": -1.44}, "over_the_lowest_form_eV": {"r²SCAN": 0.85}}, {"form": "H", "O": {"height_A": 2.84, "neighbours_A": {"Ta": [2.02, 2.02, 2.25, 2.27, 2.3, 2.31]}, "next_atom_beyond_those_A": 3.6, "Voronoi_volume_A3": 10.5, "Bader_charge_e": -1.43}, "over_the_lowest_form_eV": {"r²SCAN": 0.88}}], "lowest_form_over_the_lowest_state_of_O_here_eV": {"r²SCAN": 0.0, "PBEsol": 0.0, "RPBE": 0.0}, "main_hops": [{"hop": 1, "between_forms": ["D", "F"], "atoms_that_move_A": [["O", 1.86]], "O_at_the_top": {"height_A": 2.56, "neighbours_A": {"Ta": [2.06, 2.11, 2.15, 2.16]}, "next_atom_beyond_those_A": 2.7, "Voronoi_volume_A3": 12.2, "Bader_charge_e": -1.36}, "top_over_its_two_ends_eV": {"r²SCAN": [1.22, 1.0]}, "top_over_the_lowest_form_eV": {"r²SCAN": 1.35}}, {"hop": 2, "between_forms": ["D", "H"], "atoms_that_move_A": [["O", 1.79]], "O_at_the_top": {"height_A": 2.23, "neighbours_A": {"Ta": [1.99, 2.03, 2.08]}, "next_atom_beyond_those_A": 2.47, "Voronoi_volume_A3": 12.7, "Bader_charge_e": -1.33}, "top_over_its_two_ends_eV": {"r²SCAN": [1.29, 0.53]}, "top_over_the_lowest_form_eV": {"r²SCAN": 1.41}}, {"hop": 3, "between_forms": ["E", "F"], "atoms_that_move_A": [["O", 2.01]], "O_at_the_top": {"height_A": 3.65, "neighbours_A": {"Ta": [1.99, 2.02, 2.09]}, "next_atom_beyond_those_A": 2.44, "Voronoi_volume_A3": 12.7, "Bader_charge_e": -1.34}, "top_over_its_two_ends_eV": {"r²SCAN": [1.2, 1.17]}, "top_over_the_lowest_form_eV": {"r²SCAN": 1.52}}, {"hop": 4, "between_forms": ["E", "H"], "atoms_that_move_A": [["O", 1.45]], "O_at_the_top": {"height_A": 3.19, "neighbours_A": {"Ta": [1.98, 2.01, 2.03, 2.07]}, "next_atom_beyond_those_A": 3.03, "Voronoi_volume_A3": 11.8, "Bader_charge_e": -1.38}, "top_over_its_two_ends_eV": {"r²SCAN": [1.28, 0.72]}, "top_over_the_lowest_form_eV": {"r²SCAN": 1.6}}, {"hop": 5, "between_forms": ["G", "E"], "atoms_that_move_A": [["O", 1.69]], "O_at_the_top": {"height_A": 2.87, "neighbours_A": {"Ta": [2.03, 2.03, 2.07, 2.19, 2.44]}, "next_atom_beyond_those_A": 3.08, "Voronoi_volume_A3": 11.4, "Bader_charge_e": -1.38}, "top_over_its_two_ends_eV": {"r²SCAN": [0.98, 1.51]}, "top_over_the_lowest_form_eV": {"r²SCAN": 1.83}}], "lowest_route_along_[1-10]": {"hops_in_a_repeat": 4, "repeat_A": {"[1-10]": 4.67, "[11-3]": 0.0}, "highest_hop": 5, "migration_barrier_eV": {"r²SCAN": 1.83, "PBEsol": 1.8, "RPBE": 1.69}}, "lowest_route_along_[11-3]": {"hops_in_a_repeat": 4, "repeat_A": {"[1-10]": 0.0, "[11-3]": 5.48}, "highest_hop": 4, "migration_barrier_eV": {"r²SCAN": 1.6, "PBEsol": 1.65, "RPBE": 1.48}}}], "result": {"in the perfect crystal": {"carried_in_r²SCAN_by": "O as an interstitial", "activation_energy_eV": {"r²SCAN": 1.07, "PBEsol": 1.04, "RPBE": 0.89}}, "along [1-10]": {"carried_in_r²SCAN_by": "O as an interstitial", "activation_energy_eV": {"r²SCAN": 1.83, "PBEsol": 1.8, "RPBE": 1.69}}, "along [11-3]": {"carried_in_r²SCAN_by": "O as an interstitial", "activation_energy_eV": {"r²SCAN": 1.6, "PBEsol": 1.65, "RPBE": 1.48}}, "segregation_energy_eV_negative_if_bound": {"r²SCAN": -0.29, "PBEsol": -0.39, "RPBE": -0.4}, "easiest_top_over_the_lowest_state_in_the_perfect_crystal_eV": {"r²SCAN": 1.31, "PBEsol": 1.26, "RPBE": 1.08}, "easiest_direction_less_the_perfect_crystal_eV": {"r²SCAN": 0.53, "PBEsol": 0.61, "RPBE": 0.59}, "agreement": "The methods agree on the sign. In r²SCAN, PBEsol and RPBE the activation energy is higher along the boundary. They span 0.08 eV, or 13% of the largest.", "with_the_segregation_energy_counted": {"about": "That difference plus the segregation energy is the change in the activation energy of the flux of O, while it's dilute and in equilibrium with the perfect crystal. A strongly bound one soon fills its sites, and then gains less.", "easiest_direction_less_the_perfect_crystal_eV": {"r²SCAN": 0.24, "PBEsol": 0.22, "RPBE": 0.19}, "agreement": "The methods agree on the sign. In r²SCAN, PBEsol and RPBE that flux has a higher activation energy along the boundary. They span 0.05 eV, or 21% of the largest."}, "log10_rates": {"about": "The common logarithm of (kT/h) exp(−E/kT), per second, with that activation energy as E. The prefactor is assumed, and entropies and correlation are left out, so it may be off by a few powers of ten.", "at_100_C": {"easiest direction": {"r²SCAN": -8.7, "PBEsol": -9.4, "RPBE": -7.1, "spread": 2.3}, "perfect crystal": {"r²SCAN": -1.6, "PBEsol": -1.2, "RPBE": 0.9, "spread": 2.5}}, "at_400_C": {"easiest direction": {"r²SCAN": 1.2, "PBEsol": 0.8, "RPBE": 2.1, "spread": 1.3}, "perfect crystal": {"r²SCAN": 5.1, "PBEsol": 5.4, "RPBE": 6.5, "spread": 1.4}}}}, "structures": {"of": "O as an interstitial, at the boundary, relaxed in r²SCAN", "cell_A": [[9.3474, 5.4804, 0.0], [-9.3474, 5.4804, 0.0], [0.0, 0.0, 28.3857]], "boundary_at_z_A": 14.19, "symbols": "Ta Ta Ta Ta Ta Ta Ta Ta Ta Ta Ta Ta Ta Ta Ta Ta Ta Ta Ta Ta Ta Ta Ta Ta Ta Ta Ta Ta Ta Ta Ta Ta Ta Ta Ta Ta Ta Ta Ta Ta Ta Ta Ta Ta Ta Ta Ta Ta Ta Ta Ta Ta Ta Ta Ta Ta Ta Ta Ta Ta Ta Ta Ta Ta Ta Ta Ta Ta Ta Ta Ta Ta Ta Ta Ta Ta Ta Ta Ta Ta Ta Ta Ta Ta Ta Ta Ta Ta Ta Ta Ta Ta Ta Ta Ta Ta Ta Ta Ta Ta Ta Ta Ta Ta Ta Ta Ta Ta Ta Ta Ta Ta Ta Ta Ta Ta Ta Ta Ta Ta Ta Ta Ta Ta Ta Ta Ta Ta Ta Ta Ta Ta Ta Ta Ta Ta Ta Ta Ta Ta Ta Ta Ta Ta Ta Ta Ta Ta Ta Ta Ta Ta Ta Ta Ta Ta Ta Ta Ta Ta O", "lowest_form_A": [[-3.5, 7.37, 0.67], [-1.17, 5.78, 0.79], [-3.5, 9.86, 1.94], [-3.5, 7.12, 26.45], [-1.17, 8.52, 27.6], [-3.5, 10.11, 27.72], [1.17, 1.89, 0.67], [3.5, 0.3, 0.79], [1.17, 4.38, 1.94], [1.17, 1.64, 26.45], [3.5, 3.04, 27.6], [1.17, 4.63, 27.72], [1.17, 7.37, 0.67], [3.5, 5.78, 0.79], [1.17, 9.86, 1.94], [1.17, 7.12, 26.45], [3.5, 8.52, 27.6], [1.17, 10.11, 27.72], [5.84, 7.37, 0.67], [8.18, 5.78, 0.79], [5.84, 9.86, 1.94], [5.84, 7.12, 26.45], [8.18, 8.52, 27.6], [5.84, 10.11, 27.72], [-1.17, 8.3, 2.43], [-3.5, 6.85, 3.29], [-1.17, 10.82, 3.89], [-3.5, 9.34, 4.64], [-1.17, 7.85, 5.33], [-3.51, 6.35, 6.04], [-1.17, 10.35, 6.74], [-3.51, 8.85, 7.43], [-1.18, 7.36, 8.14], [-3.52, 5.85, 8.85], [-1.18, 9.85, 9.54], [-3.52, 8.38, 10.26], [-1.19, 6.86, 10.9], [-3.52, 10.89, 11.74], [-1.15, 9.34, 12.25], [-3.5, 7.94, 13.27], [-1.2, 6.33, 13.53], [-1.24, 9.06, 14.85], [-3.54, 10.67, 14.98], [-1.19, 6.57, 16.14], [-3.56, 8.09, 16.62], [-1.21, 9.59, 17.47], [-3.57, 5.61, 18.12], [-1.21, 7.1, 18.84], [-3.54, 8.59, 19.54], [-1.2, 10.09, 20.23], [-3.54, 6.09, 20.96], [-1.19, 7.59, 21.64], [-3.52, 9.08, 22.35], [-1.18, 10.58, 23.05], [-3.52, 6.59, 23.74], [-1.18, 8.07, 24.49], [-3.51, 9.58, 25.1], [-1.17, 5.55, 25.95], [3.51, 2.82, 2.43], [1.17, 1.37, 3.28], [3.51, 5.34, 3.89], [1.17, 3.86, 4.64], [3.5, 2.37, 5.33], [1.17, 0.87, 6.03], [3.5, 4.87, 6.74], [1.16, 3.36, 7.43], [3.5, 1.88, 8.14], [1.16, 0.38, 8.84], [3.5, 4.37, 9.53], [1.15, 2.9, 10.27], [3.49, 1.38, 10.89], [1.16, 5.42, 11.74], [3.49, 3.86, 12.24], [1.14, 2.45, 13.38], [3.38, 0.82, 13.51], [3.48, 3.54, 14.87], [1.14, 5.16, 14.97], [3.26, 0.99, 16.29], [1.1, 2.67, 16.64], [3.46, 4.09, 17.49], [1.11, 0.13, 18.11], [3.45, 1.61, 18.92], [1.12, 3.12, 19.55], [3.47, 4.61, 20.24], [1.13, 0.61, 20.96], [3.48, 2.12, 21.66], [1.14, 3.6, 22.35], [3.49, 5.1, 23.05], [1.15, 1.11, 23.75], [3.5, 2.59, 24.49], [1.16, 4.1, 25.1], [3.5, 0.07, 25.96], [3.51, 8.3, 2.43], [1.17, 6.85, 3.28], [3.51, 10.82, 3.89], [1.17, 9.34, 4.64], [3.5, 7.85, 5.33], [1.16, 6.35, 6.04], [3.5, 10.34, 6.74], [1.16, 8.84, 7.43], [3.5, 7.36, 8.14], [1.16, 5.86, 8.84], [3.49, 9.85, 9.54], [1.15, 8.36, 10.28], [3.49, 6.86, 10.89], [1.15, 10.9, 11.74], [3.47, 9.32, 12.25], [1.14, 7.9, 13.42], [3.49, 6.32, 13.52], [3.48, 9.06, 14.86], [1.09, 10.62, 14.97], [3.46, 6.56, 16.12], [1.12, 8.12, 16.63], [3.45, 9.54, 17.51], [1.12, 5.61, 18.09], [3.47, 7.08, 18.84], [1.13, 8.57, 19.54], [3.47, 10.07, 20.27], [1.14, 6.09, 20.95], [3.48, 7.59, 21.65], [1.14, 9.07, 22.35], [3.49, 10.58, 23.06], [1.16, 6.59, 23.75], [3.5, 8.07, 24.49], [1.16, 9.58, 25.1], [3.5, 5.55, 25.96], [8.18, 8.3, 2.43], [5.84, 6.85, 3.28], [8.18, 10.82, 3.89], [5.84, 9.34, 4.64], [8.18, 7.85, 5.33], [5.84, 6.35, 6.04], [8.17, 10.34, 6.74], [5.83, 8.84, 7.44], [8.17, 7.36, 8.14], [5.83, 5.86, 8.85], [8.17, 9.85, 9.53], [5.82, 8.37, 10.29], [8.16, 6.86, 10.89], [5.82, 10.88, 11.75], [8.18, 9.33, 12.22], [5.82, 7.92, 13.43], [8.15, 6.35, 13.51], [8.13, 9.09, 14.82], [5.78, 10.71, 15.09], [8.11, 6.59, 16.12], [5.8, 8.14, 16.63], [8.12, 9.59, 17.46], [5.8, 5.6, 18.08], [8.13, 7.1, 18.83], [5.8, 8.59, 19.54], [8.15, 10.09, 20.24], [5.81, 6.09, 20.94], [8.15, 7.6, 21.64], [5.82, 9.08, 22.35], [8.16, 10.58, 23.05], [5.83, 6.59, 23.74], [8.17, 8.07, 24.49], [5.84, 9.58, 25.1], [8.18, 5.56, 25.95], [-4.61, 7.24, 14.93]], "top_of_the_easiest_route_A": [[-3.5, 7.37, 0.67], [-1.17, 5.78, 0.79], [-3.5, 9.86, 1.94], [-3.5, 7.12, 26.45], [-1.17, 8.52, 27.6], [-3.5, 10.11, 27.72], [1.17, 1.89, 0.67], [3.5, 0.3, 0.79], [1.17, 4.38, 1.94], [1.17, 1.64, 26.45], [3.5, 3.04, 27.6], [1.17, 4.63, 27.72], [1.17, 7.37, 0.67], [3.5, 5.78, 0.79], [1.17, 9.86, 1.94], [1.17, 7.12, 26.45], [3.5, 8.52, 27.6], [1.17, 10.11, 27.72], [5.84, 7.37, 0.67], [8.18, 5.78, 0.79], [5.84, 9.86, 1.94], [5.84, 7.12, 26.45], [8.18, 8.52, 27.6], [5.84, 10.11, 27.72], [-1.17, 8.3, 2.43], [-3.51, 6.84, 3.28], [-1.18, 10.81, 3.89], [-3.52, 9.33, 4.64], [-1.19, 7.84, 5.32], [-3.53, 6.34, 6.03], [-1.2, 10.34, 6.73], [-3.54, 8.84, 7.42], [-1.21, 7.35, 8.13], [-3.55, 5.85, 8.82], [-1.21, 9.84, 9.53], [-3.57, 8.36, 10.26], [-1.23, 6.85, 10.86], [-3.56, 10.87, 11.72], [-1.23, 9.32, 12.23], [-3.59, 7.93, 13.34], [-1.25, 6.33, 13.45], [-1.21, 9.08, 14.84], [-3.54, 10.7, 14.93], [-0.93, 6.59, 16.02], [-3.54, 8.22, 16.51], [-1.11, 9.66, 17.47], [-3.65, 5.51, 18.2], [-1.08, 7.12, 18.95], [-3.55, 8.63, 19.59], [-1.17, 10.07, 20.24], [-3.52, 6.11, 20.97], [-1.16, 7.61, 21.7], [-3.52, 9.09, 22.36], [-1.16, 10.58, 23.05], [-3.51, 6.59, 23.75], [-1.16, 8.07, 24.5], [-3.5, 9.59, 25.1], [-1.17, 5.55, 25.96], [3.5, 2.82, 2.43], [1.16, 1.36, 3.28], [3.5, 5.33, 3.89], [1.15, 3.85, 4.64], [3.48, 2.36, 5.33], [1.14, 0.86, 6.03], [3.47, 4.86, 6.73], [1.13, 3.36, 7.42], [3.46, 1.87, 8.13], [1.12, 0.36, 8.84], [3.45, 4.36, 9.52], [1.11, 2.88, 10.27], [3.44, 1.37, 10.88], [1.11, 5.39, 11.74], [3.44, 3.84, 12.22], [1.12, 2.43, 13.36], [3.42, 0.83, 13.5], [3.47, 3.57, 14.84], [1.2, 5.13, 14.92], [3.52, 1.1, 16.11], [1.17, 2.65, 16.62], [3.48, 4.13, 17.47], [1.17, 0.15, 18.1], [3.48, 1.63, 18.85], [1.16, 3.11, 19.54], [3.5, 4.61, 20.24], [1.15, 0.61, 20.96], [3.5, 2.12, 21.65], [1.17, 3.6, 22.36], [3.5, 5.1, 23.06], [1.17, 1.12, 23.75], [3.51, 2.6, 24.5], [1.17, 4.1, 25.1], [3.51, 0.08, 25.96], [3.5, 8.3, 2.43], [1.16, 6.84, 3.28], [3.49, 10.81, 3.89], [1.15, 9.34, 4.64], [3.48, 7.84, 5.32], [1.14, 6.34, 6.03], [3.47, 10.34, 6.73], [1.13, 8.83, 7.43], [3.46, 7.35, 8.12], [1.12, 5.85, 8.84], [3.45, 9.84, 9.52], [1.12, 8.36, 10.28], [3.45, 6.84, 10.87], [1.11, 10.86, 11.74], [3.45, 9.32, 12.21], [1.1, 7.88, 13.44], [3.46, 6.34, 13.48], [3.46, 9.05, 14.81], [1.14, 10.67, 15.0], [3.51, 6.58, 16.1], [1.2, 8.17, 16.64], [3.45, 9.57, 17.45], [1.16, 5.62, 18.09], [3.51, 7.09, 18.83], [1.2, 8.61, 19.57], [3.51, 10.09, 20.24], [1.16, 6.1, 20.96], [3.5, 7.59, 21.65], [1.18, 9.08, 22.36], [3.51, 10.58, 23.06], [1.18, 6.59, 23.75], [3.51, 8.07, 24.5], [1.17, 9.59, 25.1], [3.51, 5.56, 25.96], [8.18, 8.3, 2.43], [5.83, 6.84, 3.28], [8.17, 10.81, 3.89], [5.82, 9.33, 4.64], [8.16, 7.84, 5.33], [5.82, 6.34, 6.03], [8.15, 10.34, 6.73], [5.81, 8.83, 7.42], [8.14, 7.35, 8.13], [5.8, 5.85, 8.83], [8.13, 9.83, 9.52], [5.79, 8.35, 10.26], [8.13, 6.84, 10.89], [5.78, 10.88, 11.7], [8.11, 9.3, 12.24], [5.79, 7.92, 13.36], [8.14, 6.34, 13.51], [8.16, 9.11, 14.86], [5.77, 10.59, 14.8], [8.18, 6.61, 16.11], [5.82, 8.16, 16.64], [8.22, 9.52, 17.5], [5.84, 5.61, 18.07], [8.18, 7.09, 18.83], [5.84, 8.54, 19.56], [8.18, 10.09, 20.26], [5.84, 6.09, 20.94], [8.18, 7.6, 21.64], [5.84, 9.07, 22.36], [8.18, 10.58, 23.07], [5.84, 6.59, 23.74], [8.18, 8.07, 24.49], [5.85, 9.58, 25.1], [8.18, 5.55, 25.96], [-2.39, 6.8, 17.38]]}, "run_times": ["search for forms and paths on the learned potential PET-OMAD, 11 runs (160 to 161 atoms): 2 to 1,287 s each on 8 vCPUs (AMD EPYC, Intel Xeon).", "search for forms and paths on the learned potential PET-OMAD (161 atoms): 2,121 s on 16 vCPUs (Intel Xeon).", "force constants on the learned potential PET-OMAD, from which DFT's optimiser starts, 15 runs (160 to 161 atoms): 20 to 138 s each on 8 vCPUs (AMD EPYC, Intel Xeon).", "r²SCAN relaxations of forms, paths and saddles in the DFT code, 17 runs (160 to 161 atoms): 28 to 222 s each on one H100.", "r²SCAN single point, with a search for lower electronic states, in the DFT code, 19 runs (128 to 161 atoms): 57 to 113 s each on one H100.", "PBEsol stresses of the perfect crystal, for its lattice, in the DFT code (1 atoms): 38 s on 16 vCPUs (Intel Xeon).", "PBEsol single point, with a search for lower electronic states, in the DFT code, 10 runs (128 to 161 atoms): 20 to 59 s each on one H100.", "RPBE stresses of the perfect crystal, for its lattice, in the DFT code (1 atoms): 9 s on 16 vCPUs (Intel Xeon).", "RPBE single point, with a search for lower electronic states, in the DFT code, 10 runs (128 to 161 atoms): 21 to 58 s each on one H100.", "search for forms and paths on the learned potential PET-MAD, 5 runs (128 to 129 atoms): 3 to 234 s each on 8 vCPUs (AMD EPYC, Intel Xeon).", "r²SCAN relaxations of forms, paths and saddles in the DFT code, in which at least one calculation stopped for want of memory, 3 runs: 539 to 636 s each on 8 vCPUs (AMD EPYC 9755).", "r²SCAN relaxations of forms, paths and saddles in the DFT code, 3 runs (128 to 129 atoms): 620 to 1,232 s each on 16 vCPUs (Intel Xeon 6975P-C)."]}